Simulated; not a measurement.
{"formula": "Sr3MnSi2O8", "space_group": "P-3m1", "property": "magnetic ordering temperature, exchange couplings and magnons", "method": {"name": "r²SCAN+U (U = 1.7 eV on Mn) fit to collinear orders' energies, with a classical Monte Carlo", "program": "The DFT code and UppASD 6.0.2", "known_error": "On oxides and fluorides with a U it was mostly too low, and came within a quarter of the measured ordering temperature for 7 of 9 in our first test but only 1 of 11 in a second, where it gave 0.1 to 2 times the measured one, and it was far too high for a ferromagnetic iodide."}, "notes": ["These values belong to the calculated collinear order, which may well not be the real one, and another order would have others.", "The couplings are from the energies of collinear orders, with the relaxed crystal held. 6 runs were made, in cells of up to 28 atoms. The k-meshes have 24 to 36 points.", "They are fitted to E = −Σ J e·e over pairs of unit vectors, so a positive J favours parallel spins. There are 3 couplings, out to 8.9 Å, which take in those of longer bonds. They have as many terms as there are energies, so nothing tests the fit.", "The model leaves out anisotropy, which can hold a collinear order against a small gain.", "The Curie–Weiss temperature is much rougher than an ordering temperature, and can have the wrong sign where couplings compete.", "A coupling's neighbours are the number of such pairs that an atom of its first site has, on average.", "With the same couplings, quantum spins S would have mean-field and Curie–Weiss temperatures (S + 1)/S times as large as these classical ones.", "With a U the couplings and magnons may still be too strong. Classical spins order too low, which can hide that in the temperature.", "The remaining notes are on the crystal's structure and ground state.", "In our tests on oxides of divalent Mn or Ni, the gap in r²SCAN with a U was mostly too narrow, by up to 1.8 eV.", "r²SCAN+U can choose the wrong magnetic order, or give one to a crystal that really has none."], "caution": "Some of these results are doubtful; see the notes after them.", "structure": {"cell": {"a": 5.519, "c": 6.988}, "sites": [["Sr", "1a", 0, 0, 0], ["Sr", "2d", "1/3", "2/3", 0.3425], ["Mn", "1b", 0, 0, 0.5], ["Si", "2d", "1/3", "2/3", 0.7852], ["O", "2d", "1/3", "2/3", 0.0131], ["O", "6i", 0.1754, 0.8246, 0.6928]], "relaxed_in": "r²SCAN+U (U = 1.7 eV on Mn)", "starting_structure": "a calculated one from the Alexandria database"}, "values": {"neel_temperature_K": null, "mean_field_temperature_K": null, "curie_weiss_temperature_K": -12, "model_keeps_the_order": false, "magnon_bandwidth_meV": null, "mean_spins_with_what_they_induce_μB": {"Mn": 5.0}, "chief_couplings": [{"pair": "Mn–Mn", "distance_Å": 5.52, "neighbours": 6, "spins": "67% opposed", "J_meV": -0.49}, {"pair": "Mn–Mn", "distance_Å": 6.99, "neighbours": 2, "spins": "parallel", "J_meV": 0.0}, {"pair": "Mn–Mn", "distance_Å": 8.9, "neighbours": 12, "spins": "67% opposed", "J_meV": 0.0}]}, "ground_state": {"method": "r²SCAN+U", "program": "dft", "energy_above_hull_meV_per_atom": 15, "magnetic_order": "antiferromagnetic"}, "notes_on_the_results": {"notes": ["All of one atom's couplings add up to: Mn +1.00 meV. In such a sum each counts as positive where it favours this order. In the model, parallel spins lie 2.0 meV per spin above this order, with the structure held.", "Cooled in UppASD, the model ends in a spiral or canted state, 0.25 meV per spin below this order. That gain is 33.3% of the cooled state's energy. In that state the Mn–Mn pairs at 5.52 Å that are parallel in this order have a mean cosine of −0.50, and the Mn–Mn pairs at 5.52 Å that are opposed in this order have a mean cosine of −0.50.", "In a classical Monte Carlo (UppASD) the cooled state orders at 2.2 K, against 5.8 K in mean field. Since that state isn't the collinear order that was calculated, neither of its temperatures is given as a value. In one direction its order has next to no stiffness, since its layers or chains are hardly coupled or since couplings cancel, and a lone layer or chain of such spins never quite orders. So the Monte Carlo's figure is only an estimate: the temperature at which the order spreads across the finite sample that was simulated, or across one of its layers. Whether and where the real crystal orders would depend on its anisotropy and on quantum fluctuations, which are left out."]}, "run_times": {"this_property": ["r²SCAN+U single point, 4 runs (28 atoms, spin-polarised): from 15 s (36 k-points) to 30 s (24 k-points) on 4 vCPUs (AMD EPYC), summing to 82 s.", "r²SCAN+U single point, 2 runs (28 atoms, 36 k-points, spin-polarised): 9 to 13 s each on 16 vCPUs (AMD EPYC).", "UppASD, classical Heisenberg Monte Carlo temperature scan with the model's ground state (2 spins and 20 couplings per cell, supercells of some thousands of spins): 19 s on 16 vCPUs (Intel Xeon).", "Together these used 16 vCPU-minutes."]}}